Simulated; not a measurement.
{"formula": "LiB2N2H11", "space_group": "P2_1/c", "property": "lattice thermal conductivity", "of": {"temperature_K": 600}, "method": {"name": "the phonons' Boltzmann equation with three-phonon, four-phonon and isotope scattering, and wave-like tunnelling between branches, on forces from r²SCAN+rVV10", "program": "The DFT code, phono3py 4.13 and FourPhonon 1.3, with our own scripts for the force constants", "known_error": "In our tests near 300 K, some in PBEsol, crystals that were too anharmonic for this method or had imaginary modes came out at 0.3 to 4 times the measured value."}, "notes": ["The crystal is taken as perfectly ordered, and any mixing of its elements on one kind of site, as in a solid solution, would usually lower the conductivity, and greatly if their masses differ widely.", "An element's sites are numbered in the order in which the structure lists them.", "Wavevectors q are in the reciprocal axes of the conventional cell.", "The remaining notes are on the crystal's structure and ground state.", "The gap in r²SCAN+rVV10 is typically 20 to 30% too narrow, by our tests."], "caution": "Some of these results are doubtful; see the notes after them.", "structure": {"cell": {"a": 6.765, "b": 14.346, "c": 5.021, "beta": 99.48}, "sites": [["Li", "4e", 0.0903, 0.0828, 0.1999], ["B", "4e", 0.0611, 0.587, 0.7746], ["B", "4e", 0.4291, 0.1445, 0.0994], ["N", "4e", 0.0038, 0.6516, 0.9945], ["N", "4e", 0.4554, 0.1237, 0.7967], ["H", "4e", 0.0828, 0.2055, 0.5883], ["H", "4e", 0.0827, 0.0367, 0.821], ["H", "4e", 0.1185, 0.6282, 0.5842], ["H", "4e", 0.129, 0.6834, 0.0942], ["H", "4e", 0.1971, 0.5344, 0.8751], ["H", "4e", 0.2746, 0.1891, 0.0933], ["H", "4e", 0.344, 0.0818, 0.7011], ["H", "4e", 0.4105, 0.5925, 0.7158], ["H", "4e", 0.419, 0.0707, 0.2159], ["H", "4e", 0.4278, 0.6893, 0.2921], ["H", "4e", 0.4528, 0.1842, 0.6884]], "relaxed_in": "r²SCAN+rVV10", "starting_structure": "a calculated one from the Materials Project"}, "values": {"conductivity_W_per_m_K": null}, "ground_state": {"method": "r²SCAN+rVV10", "program": "dft", "energy_above_hull_meV_per_atom": 42, "magnetic_order": "none"}, "notes_on_the_results": {"notes": ["The conductivity isn't settled, since at 600 K the calculated widths of its phonons are on average 62.3% of their frequencies, counting none as over 100%, and we trust this perturbation theory only up to 8%. Without four-phonon scattering, whose calculated rates are unsure once they are so high, the mean width would be 8.8%. The fitted force constants give no imaginary phonon.", "Much of the heat would pass by tunnelling between modes, which this method overestimates in a crystal of weakly bound layers, chains or molecules. The solution itself came to 3.70 W/(m K), as a mean over directions. That and the figures below may be far off, and count as no values. In our tests, crystals that were too anharmonic mostly came out at 0.4 to 0.9 times their measured conductivities, but CuI at 4 times. The force constants were fitted to the forces in 70 randomly displaced supercells, with Born charges found by perturbation theory with r²SCAN.", "By direction, the solution came to 4.31 W/(m K) along a, 4.08 along b and 2.32 along c, and its principal values are 1.97, 4.08 and 5.04. The lowest lies 20° from c. The lowest isn't settled, since much of it is tunnelling between modes, which this method overestimates across weakly bound layers or chains. The middle principal value, 4.08, may be too high, since 97% of it is tunnelling between modes, which this method overestimates across weakly bound chains or molecules.", "The heat capacity is 3.24 MJ/(m³ K). In displacements as large as classical thermal motion's, the cubic forces are 23% of the harmonic ones. The strongest bonds set that figure, which says little of a loosely held atom. Over all the modes, most of which carry little heat, the phonons' widths are on average 62.3% of their frequencies, and would be 8.8% without four-phonon scattering. Four-phonon collisions make 57% of the scattering of those that carry the heat.", "Half of the heat is carried by phonons below 53 cm⁻¹, and nine tenths below 95, in a spectrum that reaches 3511 and whose widest gap runs from 2464 to 3359. Half is carried by free paths of over 1.7 nm, in modes that hold 0.38% of the heat capacity. Half is carried by phonons that are faster than 2.6 km/s, and half by those that live longer than 0.52 ps. These medians follow whichever modes still carry the heat, so more scattering can raise them.", "By frequency, 30% of the heat is carried below 40 cm⁻¹, and from there, in steps of 20 cm⁻¹, the shares are 30, 20, 12 and 4%, with 4% above 120. By branch, counted from the lowest at each wavevector, the first 6 carry 26, 26, 11, 6, 16 and 4%, and the other 186 together 12%.", "These are the 8 modes with the largest shares of the heat on this mesh of 75 wavevectors, each with its number of equivalent wavevectors, its frequency, speed and lifetime, and their joint share: branch 2 at q = (0, 1/3, 0), ×2, 21 cm⁻¹, 2.5 km/s, 6.5 ps, 8.3%; branch 5 at q = (0, 1/3, 0), ×2, 41 cm⁻¹, 4.0 km/s, 1.5 ps, 5.1%; branch 2 at q = (1/5, 0, 0), ×2, 27 cm⁻¹, 2.6 km/s, 2.5 ps, 4.8%; branch 1 at q = (0, 0, 1/5), ×2, 37 cm⁻¹, 3.0 km/s, 1.3 ps, 4.7%; branch 5 at q = (1/5, 1/3, 0), ×4, 64 cm⁻¹, 4.7 km/s, 0.42 ps, 4.3%; branch 1 at q = (1/5, 0, −1/5), ×2, 48 cm⁻¹, 3.3 km/s, 1.2 ps, 4.3%; branch 1 at q = (1/5, 0, 0), ×2, 25 cm⁻¹, 2.6 km/s, 2.2 ps, 4.1%; branch 3 at q = (1/5, 0, 0), ×2, 56 cm⁻¹, 5.0 km/s, 0.54 ps, 3.8%. The modes nearest Γ also stand for the longer waves that the mesh misses, so their shares, and those of the lowest frequencies, depend on the mesh. The four-phonon rates are sampled at random, so the lifetime and share of a mode that is scattered mostly that way can be far off.", "It would be 10% higher without four-phonon scattering, the same with one isotope of each element, and the same by relaxation times. Tunnelling between modes gives 96% of it, or 3.6 W/(m K), which is left out of the shares of the heat above. In grains of 100 nm, whose walls scatter every phonon, it is 3.69 W/(m K), or 100% as much. That includes 3.6 W/(m K) of tunnelling, which was calculated again with the walls' scattering added to the modes' widths. Of the heat in those grains, tunnelling aside, half is carried below 53 cm⁻¹ and nine tenths below 96, and the lowest three branches carry 62%. Tunnelling isn't calculated again for the mean values without four-phonon scattering and with one isotope of each element, but is held at 3.6 W/(m K).", "By the fitted force constants, the lowest optical mode at Γ is 39 cm⁻¹, moving the atoms mostly along a, with 43% of its kinetic energy on N (23% on N2 and 20% on N1), 29% on B (18% on B1 and 10% on B2), 16% on H and 12% on Li; and the lowest mode of the waves that double the cell, at q = (0, 1/2, 0), is 24 cm⁻¹, with 43% of its kinetic energy on N (22% on N2 and 20% on N1), 31% on B (16% on B2 and 15% on B1) and 17% on H. Under 40 cm⁻¹ the fit can be off by tens of cm⁻¹, and can hide a weak instability. A mode can be low because its atoms are heavy, so these shares needn't show which atom is held most loosely.", "At 600 K its phonons are strongly damped. Heat then also shifts their frequencies, which is left out, and can change the value by a third or more. The widths and the four-phonon share may be too high, and the conductivity too low, since the crystal has stiff bonds, with phonons up to 3511 cm⁻¹, and where such bonds swing, as in a molecular ion, this method can overstate four-phonon scattering. Hydrogen's zero-point motion is large, and its effect on the force constants is left out. In our test, r²SCAN gave LiH 1.5 times its measured conductivity, and NaH 3 times a pressed pellet's.", "In its harmonic spectrum, by frozen waves, a mode at Γ or on the zone's boundary is too soft, beside the calculation's noise, to be sure of its frequency or that it's real."]}, "run_times": {"this_property": ["Drawing of randomly displaced supercells: 12 s on 4 vCPUs (AMD EPYC).", "r²SCAN+rVV10 single point, 74 runs: from 6 s (192 atoms, 2 k-points) to 30 s (320 atoms, 6 k-points) on 16 vCPUs (AMD EPYC), summing to 15 min.", "r²SCAN DFPT permittivity and Born charges with their ground state (64 atoms, 20 k-points, further k-points of its own for the field's response): 24 s on 16 vCPUs (AMD EPYC).", "phono3py and FourPhonon, phonon Boltzmann transport with three-phonon scattering and randomly sampled four-phonon processes, after a fit of force constants to given forces (64 atoms, 75 three-phonon q-points): 35 min on 32 vCPUs (AMD EPYC).", "Together these used 23 vCPU-hours."]}}